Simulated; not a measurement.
{"formula": "Ca4Au2Bi5", "space_group": "P2/m", "property": "plasma frequency and Fermi velocity", "method": {"name": "r²SCAN+rVV10", "program": "The DFT code and BoltzTraP2 26.3.1", "known_error": "In our tests on 28 metals, its plasma frequencies missed the measured ones by 13% in the median and were mostly too high, most of all in the magnets Fe and FeSn, at 1.7 and 2.6 times the measured."}, "notes": ["BoltzTraP2 interpolated the bands from 10348 irreducible k-points. The sums over the Fermi surface are at 300 K, without spin–orbit coupling. The plasma frequency is Drude's, unscreened. All electrons are taken to have one mean free path λ, which isn't calculated. Correlations that make electrons heavier are left out."], "structure": {"cell": {"a": 8.356, "b": 3.585, "c": 10.242, "beta": 90.69}, "sites": [["Ca", "2m", 0.2584, 0, 0.5741], ["Ca", "2m", 0.3196, 0, 0.1263], ["Au", "2n", 0.4259, 0.5, 0.3775], ["Bi", "1b", 0, 0.5, 0], ["Bi", "2n", 0.0767, 0.5, 0.3213], ["Bi", "2n", 0.3426, 0.5, 0.8391]], "relaxed_in": "r²SCAN+rVV10", "starting_structure": "a calculated one from the Alexandria database"}, "values": {"plasma_frequency_eV": 5.19, "rms_fermi_velocity_1e5_m_per_s": 8.67, "resistivity_times_mean_free_path_1e-16_ohm_m2": 17.2, "lowest_plasma_frequency_eV": 3.01, "highest_plasma_frequency_eV": 7.61, "resistivity_times_mean_free_path_along_best_axis_1e-16_ohm_m2": 9.31, "resistivity_times_mean_free_path_along_worst_axis_1e-16_ohm_m2": 39.3}, "ground_state": {"method": "r²SCAN+rVV10", "program": "dft", "energy_above_hull_meV_per_atom": 100, "magnetic_order": "none"}, "notes_on_the_results": {"notes": ["The plasma frequency is 7.61 eV along b, 3.74 at 12° from [10−1] and 3.01 along [101], with a root mean square of 5.19. On their own k-mesh, these sums have 0.38 states per eV and atom at the Fermi level.", "The resistivity times λ is 9.31 × 10⁻¹⁶ Ω m² along b, 24.2 at 10° from [10−1] and 39.3 along [101], with a harmonic mean of 17.2."]}, "run_times": {"this_property": ["r²SCAN+rVV10 single point with band energies, 19 runs (11 atoms, 144 k-points): from 19 s (bands at 192 k-points) to 2.3 min (bands at 1,233 k-points) on 16 vCPUs (Intel Xeon), summing to 20 min.", "BoltzTraP2, band interpolation and Boltzmann transport, 4 runs (11 atoms, 8 bands): from 5 s (72 irreducible k-points) to 13 s (1,300 irreducible k-points) on 4 vCPUs (AMD EPYC), summing to 36 s.", "BoltzTraP2, band interpolation and Boltzmann transport, 2 runs (11 atoms, 8 bands): 42 s (3,700 irreducible k-points) and 4.5 min (10,348 irreducible k-points) on 32 vCPUs (Intel Xeon).", "Together these used 8.2 vCPU-hours."]}}